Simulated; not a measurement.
{"formula": "Ca3TeO6", "space_group": "R3", "property": "spin–orbit splittings at the band edges", "method": {"name": "r²SCAN with spin–orbit coupling", "program": "dft", "known_error": "In our tests on 11 semiconductors with no atom heavier than tellurium, r²SCAN's split-off energies were typically 5% under the measured ones (in Carrier and Wei, arXiv:cond-mat/0403409), while its gaps are usually too narrow, and its spin splittings have had only one test against measurement (Sakano et al., arXiv:1205.3005)."}, "notes": ["The bands, and so the gap, were made self-consistent with spin–orbit coupling, with no atom moved.", "Coordinates of k are in the reciprocal axes of the conventional cell.", "The remaining notes are on the crystal's structure and ground state.", "The gap in r²SCAN is typically 20 to 30% too narrow, by our tests."], "caution": "The crystal's structure or ground state is in some doubt; see the notes after the results.", "values": {"r²SCAN_gap_without_the_coupling_eV": 4.17, "r²SCAN_gap_with_the_coupling_eV": 4.17, "valence_top_at": "zone-boundary point k = (0.5, 0, 0.5)", "conduction_bottom_at": "Γ", "valence_spin_splitting_meV": 0, "valence_spin_splitting_coefficient_α_eV_Å": "under 0.05", "conduction_spin_splitting_meV": 0, "conduction_spin_splitting_coefficient_α_eV_Å": "under 0.05"}, "structure": {"cell": {"a": 5.683, "c": 14.354}, "sites": [["Ca", "3a", 0, 0, 0], ["Ca", "3a", 0, 0, 0.2253], ["Ca", "3a", 0, 0, 0.4968], ["Te", "3a", 0, 0, 0.7171], ["O", "9b", 0.022, 0.6102, 0.4551], ["O", "9b", 0.0845, 0.3807, 0.3007]], "relaxed_in": "r²SCAN", "starting_structure": "a calculated one from the Alexandria database"}, "ground_state": {"method": "r²SCAN", "program": "dft", "energy_above_hull_meV_per_atom": 32, "magnetic_order": "none"}, "notes_on_the_results": {"notes": ["Without the coupling, the valence edge at the zone-boundary point k = (0.5, 0, 0.5) has three levels within 258 meV. With it, the second pair of levels there lies 150 meV lower than the first, and the third 259 meV lower. The closest fit to one threefold level has a split-off energy of 14 meV. That doesn't count as a value, since unrelated levels can fit so small an energy by chance.", "Without the coupling, the conduction edge isn't a threefold level that lies clear of the other bands, so it gets no split-off energy.", "Spins at the valence edge: the band's two branches lie within 1 meV of each other. Near the zone-boundary point k = (0.5, 0, 0.5) they have no splitting that is linear in k, or one with a coefficient under 0.05 eV Å. The fit gives about 0.023, which is too small to be resolved here.", "Spins at the conduction edge: the band's two branches lie within 1 meV of each other. Near Γ they have no splitting that is linear in k, or one with a coefficient under 0.05 eV Å. The fit gives about 0.005, which is too small to be resolved here.", "The remaining notes are on the crystal's structure and ground state.", "The crystal lies 32 meV per atom above another structure of this formula, one built by analogy with a form of Mg₃TeO₆, in space group R-3.", "Another structure of this formula, one from the Materials Project in space group P2_1/c, lies 30 meV per atom below the crystal."]}, "run_times": {"this_property": ["r²SCAN+SOC single point with band energies (10 atoms, 4×4×4 k-mesh, with a search for the band edges over many further k-points): 12 s on 16 vCPUs (AMD EPYC)."]}}